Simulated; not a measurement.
{"formula": "MgRh3Ir2", "space_group": "C2/m", "property": "relaxed structure and formation energy", "method": {"name": "r²SCAN", "program": "dft", "known_error": "On alloys and other crystals with few anions or none in our tests, it missed measured formation enthalpies by 0.05 eV per atom and volumes by 1.5% on average. Its competing phases and elements may have used any of our builds. Put on one zero, their energies agreed within 0.13 meV per atom in nine of ten, but about one magnetic run in fifty ended in another state."}, "notes": ["A learned potential took the relaxation's first steps, and DFT finished it. No distortion of lower symmetry was looked for, except any that an order of spins or orbitals brings, so the crystal may be unstable against one.", "The values with spin–orbit coupling rest on a further run, with no atom moved. All the others leave it out.", "The hull is built from a list of measured and predicted phases of these elements, in the same method. Most of those were relaxed by a learned potential and then loosely by DFT, which in a few left the potential's cell as it was.", "In our tests the cohesive energies of 22 transition metals missed by 0.4 eV per atom on average, and a compound carries its elements' errors in proportion.", "The states at the Fermi level are averaged over about 0.1 eV.", "A label such as Rh1 counts that element's sites, in the structure's order.", "The formation energy is relative to hcp Mg, fcc Rh and fcc Ir.", "Our list of phases has no other structure of this formula, so none was compared."], "values": {"formation_energy_eV_per_atom": -0.153, "energy_above_hull_meV_per_atom": 58, "cohesive_energy_eV_per_atom": 5.53, "band_gap_eV": 0.0, "states_at_fermi_level_per_eV_per_atom": 0.93, "unenhanced_sommerfeld_coefficient_mJ_per_K2_per_mol_of_atoms": 2.2, "density_g_per_cm3": 14.02, "volume_Å3_per_atom": 14.17, "magnetic_order": "none", "formation_energy_with_spin_orbit_eV_per_atom": -0.162, "band_gap_with_spin_orbit_eV": 0.0, "states_at_fermi_level_with_spin_orbit_per_eV_per_atom": 0.94, "dimensions_of_bonding": 3, "is_polar": false, "nearest_neighbours_Å": {"Rh–Rh": 2.67, "Rh–Ir": 2.68, "Mg–Rh": 2.71}, "neighbours": {"Mg": "8 Rh (4 at 2.71 and 4 at 2.74 Å), 2 Mg at 2.73 Å and 2 Ir at 2.75 Å [cuboctahedron]", "Rh1": "4 Ir at 2.69 Å, 4 Mg at 2.71 Å and 4 Rh (2 at 2.73 and 2 at 2.75 Å) [cuboctahedron]", "Rh2": "5 Rh (2 at 2.67, 2 at 2.73 and 1 at 2.75 Å), 5 Ir (3 at 2.68 and 2 at 2.75 Å) and 2 Mg at 2.74 Å [anticuboctahedron]", "Ir": "7 Rh (3 at 2.68, 2 at 2.69 and 2 at 2.75 Å), 4 Ir (2 at 2.72 and 2 at 2.73 Å) and 1 Mg at 2.75 Å [anticuboctahedron]"}, "lowest_mixture_of_other_formulas": [{"formula": "MgRh6Ir", "space_group": "Fm-3m", "share_of_atoms": 0.667, "formation_energy_eV_per_atom": -0.177, "structure_is_by_analogy": true}, {"formula": "MgIr3", "space_group": "Imm2", "share_of_atoms": 0.333, "formation_energy_eV_per_atom": -0.28, "structure_is_by_analogy": true}], "energy_above_that_mixture_meV_per_atom": 58}, "structure": {"cell": {"a": 13.345, "b": 2.733, "c": 4.684, "beta": 95.77}, "sites": [["Mg", "2a", 0, 0, 0], ["Rh", "2d", 0, 0.5, 0.5], ["Rh", "4i", 0.3307, 0, 0.1114], ["Ir", "4i", 0.1663, 0, 0.3959]], "relaxed_in": "r²SCAN", "before_relaxation": {"source": "a calculated one from the Alexandria database", "space_group": "C2/m", "cell": {"a": 13.458, "b": 2.761, "c": 4.728, "beta": 95.59}, "sites": [["Mg", "2a", 0, 0, 0], ["Rh", "2d", 0, 0.5, 0.5], ["Rh", "4i", 0.3307, 0, 0.1107], ["Ir", "4i", 0.1666, 0, 0.396]]}}, "notes_on_the_results": {"notes": ["No lower state came from starting with parallel or opposed spins."]}, "run_times": {"relaxation_and_ground_state": ["The learned potential PET-MAD, first guess at the structure, which DFT may not use (6 atoms): 15 s on 4 vCPUs (AMD EPYC).", "r²SCAN single point, 13 runs (6 atoms): from 9 s (392 k-points, light settings) to 26 s (392 k-points, spin-polarised, light settings) on 4 vCPUs, summing to 3.7 min.", "r²SCAN single point, 5 runs (12 atoms, spin-polarised, light settings): from 10 s (196 k-points) to 16 s (240 k-points) on 16 vCPUs (AMD EPYC), summing to 65 s.", "r²SCAN relaxation (6 atoms, 480 k-points, 5 steps): 9 s on 16 vCPUs (AMD EPYC).", "r²SCAN single point with band energies (6 atoms, 540 k-points, bands at 691 k-points): 9 s on 16 vCPUs (AMD EPYC).", "r²SCAN single point with density of states (6 atoms, 225 k-points, 1,800-point k-mesh for the density of states): 6 s on 16 vCPUs (AMD EPYC).", "r²SCAN+SOC single point with density of states (6 atoms, 225 k-points, 1,800-point k-mesh for the density of states): 22 s on 16 vCPUs (AMD EPYC).", "Together these used 46 vCPU-minutes."]}}